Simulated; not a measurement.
{"formula": "K2TiF6", "space_group": "P6_3mc", "property": "large polarons", "method": {"name": "r²SCAN, by Fröhlich's model and Feynman's solution of it, from the band masses, the Born charges and the vibrations at Γ", "program": "dft", "known_error": "In our tests on six simple semiconductors and halides, the electrons' coupling lay within 20% of the value that follows from measurements in five (listed by Devreese, arXiv:cond-mat/0004497) and was half of it in CuCl (whose measured phonon we took from memory), and holes, edges of d or f bands and compounds of Pb, Bi or Po weren't tested."}, "notes": ["Masses are in electron masses, at the polar phonons' energy from each band edge, and α is the Fröhlich coupling. The model leaves out short-range forces, which can trap a carrier whatever its α.", "The remaining notes are on the crystal's structure and ground state.", "The gap of a halide in r²SCAN is typically 25 to 35% too narrow, by our tests."], "caution": "Some of these results are doubtful; see the notes after them.", "structure": {"cell": {"a": 5.784, "c": 9.248}, "sites": [["K", "2a", 0, 0, 0], ["K", "2b", "1/3", "2/3", 0.2263], ["Ti", "2b", "1/3", "2/3", 0.8389], ["F", "6c", 0.1758, 0.8242, 0.731], ["F", "6c", 0.4837, 0.5163, 0.9595]], "relaxed_in": "r²SCAN", "starting_structure": "a calculated one from the Materials Cloud three-dimensional crystals database, as copied in the data set Massive Atomic Diversity"}, "values": {"electron_frohlich_coupling": null, "electron_polaron_binding_meV": null, "electron_polaron_mass_m_e": null, "hole_frohlich_coupling": 17.0, "hole_polaron_binding_meV": null, "hole_polaron_mass_m_e": null, "mean_longitudinal_polar_phonon_meV": 40}, "ground_state": {"method": "r²SCAN", "program": "dft", "energy_above_hull_meV_per_atom": 11, "magnetic_order": "none"}, "notes_on_the_results": {"notes": ["ε∞ is 2.19 and ε₀ is 7.47, and 1/ε∞ − 1/ε₀, as a mean over directions, is 0.322. The longitudinal polar modes that screen most lie between 20 and 83 meV. One mean stands for them only roughly.", "Electrons, at Γ: their bands are flat in some direction, so they have no mass, and the model doesn't apply.", "Holes, at Γ: the conductivity mass is 9.5, and α uses ⟨√m⟩² = 7.4, over 3 bands. Summed over the polar modes, α is 17.04, and with a mean phonon of 40 meV the length √(ħ/2mω) is 3.6 Å. The polaron is bound by 1350 meV, and its mass is 15000. The bands' mixing, which is left out, would make the polaron heavier. By direction and band, the masses run from about 3.2 to 23 or more, so one mass stands for them only roughly. The polaron's binding and mass count as no value, since so strongly coupled a carrier may well trap itself and hop, which a large polaron's model doesn't describe.", "The lowest vibration at Γ, at 29 cm⁻¹, is too near zero to tell whether the crystal would distort.", "The remaining notes are on the crystal's structure and ground state.", "The crystal lies 11 meV per atom above another structure of this formula, a measured one (COD 2310962) in space group P-3m1."]}, "run_times": {"this_property": ["r²SCAN DFPT Γ-point phonons, permittivity and Born charges with their ground state (18 atoms, 48 k-points, further k-points of its own for the field's response): 2.0 min on 4 vCPUs (Intel Xeon 6975P-C).", "r²SCAN single point with band energies, 3 runs (18 atoms, 48 k-points): from 22 s (bands at 15 k-points) to 41 s (bands at 42 k-points) on 4 vCPUs (Intel Xeon), summing to 92 s.", "Together these used 14 vCPU-minutes."]}}